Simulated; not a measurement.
{"title": "Dissociative adsorption, on bare α-Al₂O₃(0001): AlEt₃ monomer dissociates at its bond to Et", "sort": "dissociative adsorption", "process": "Steps of this sort occur in chemical vapour and atomic layer deposition. These molecules and this surface are one of many combinations that were calculated for comparison, and need not be a working process.", "equation": "AlEt₃ → AlEt₂* + Et*", "notation": "A star marks what is bound to the surface. Et is ethyl. AlEt₃ arrives as a monomer. Such compounds can form dimers or chains, and the energies leave out what it takes to part those.", "surface": "bare α-Al₂O₃(0001)", "molecules": ["AlEt₃, triethylaluminium"], "series": [{"series": "on several surfaces: AlEt₃ monomer dissociates at its bond to Et", "what_changes": "the surface", "here": "bare α-Al₂O₃(0001)"}, {"series": "on bare α-Al₂O₃(0001): MEt₃ dissociates at its bond to Et", "what_changes": "the central atom M", "here": "Al (monomer)"}, {"series": "on bare α-Al₂O₃(0001): AlL₃ dissociates at its bond to L", "what_changes": "the ligand L", "here": "Et (monomer)"}], "method": {"slab": "The slab was cut from the bulk crystal, with 4 Al–O₃–Al layers, of which the lowest is held. Its back is bare and relaxed. The cell has r²SCAN+rVV10's own lattice constants. For this record DFT relaxed all but the 35 held atoms of the slab's 140 (Al₅₆O₈₄), in a periodic cell of 12.58 by 12.58 Å at 120° (1.37 nm²) that is 25 Å high. Any DFT that went into making the slab beforehand, as for its lattice constants, was done in our DFT code, another plane-wave PAW code.", "dft": "Plane-wave PAW DFT in VASP 6.6.1, with a cutoff of 500 eV, the Γ point alone, Gaussian smearing of 0.01 eV and a dipole correction. Each gas is one molecule in a box, at the same cutoff. The PAW datasets are VASP's Al, C_GW_new, H_GW and O_GW_new, whose projectors are applied in real space on slabs. Structures were converged on r²SCAN+rVV10's own forces, to 0.03 eV/Å unless a doubt says otherwise, by our optimiser, in which a learned potential only chooses the next point. Each energy is then a single point from a fresh start, with its total moment held at a whole number. Where a closed shell on a slab had orbitals that polarise easily, or a narrow gap, a start with opposed moments was tried too, and a triplet if that won, if the gap was narrow or, in r²SCAN+rVV10, if one atom had filled and empty levels close together. A molecule with a small gap was tried at other total moments. Other methods began from r²SCAN+rVV10's moments, and on a slab kept an open shell's total. The lowest state is given, and that search can miss a lower one. The values in HSE06-D3(BJ), rev-vdW-DF2 and RPBE are such single points on r²SCAN+rVV10's structures, and not those methods' own minima or saddles. RPBE has no dispersion term, so can put a state that dispersion binds, as it does a large adsorbed molecule, far too high. Short launches in RPBE start each run, seed its spins, and print the charges of r²SCAN+rVV10's orbitals, which they then hold still. Their energies and forces, of which VASP can warn, aren't used.", "search": "Paths were searched with the potential PET-MAD (PET-MAD-S 1.6, learned from r²SCAN without spin), with D3(BJ) added. From 6 choices of reacting atoms it relaxed 160 poses with the bonds half made, tried to climb from 32 of them to saddles, and drove the bonds from 20 other starts, and found 10 paths, repeats included. The choices were of these sorts: with the molecule's Al brought to an O atom bonded to three Al, and its C to an Al atom bonded to three O, across the bond between those; with the molecule's Al brought to an O atom bonded to three Al, and its C to an Al atom bonded to three O. A second learned potential made 169 further searches for saddles and relaxed 200 poses of the adsorbed gas. One of the lowest paths was then tried in DFT. A lower path, or another reaction altogether, may exist. Any barrier between the gas and the path's start wasn't searched for in DFT."}, "known_errors": ["This sort of step missed our check against measurements. Against 2 measured activation energies of water's and methanol's sticking on Si(001), with zero-point terms added, r²SCAN+rVV10 was off by 0.45 eV on average (123% of their mean size), and too low in each. On the same structures the error was 0.27 eV (74%) in HSE06-D3(BJ), 0.33 eV (92%) in rev-vdW-DF2, 0.15 eV (40%) in RPBE. An apparent activation energy of sticking is only a rough measure of the saddle's energy from the gas. No precursor was checked. These checks, and any counts of repeated searches, are from calculations in our DFT code, another code. On our DFT code's structures for 81 cases, VASP's barriers and energies differed from that code's by a mean 0.016 eV in r²SCAN+rVV10 (1.4% of their mean size), by 0.009 eV or less in HSE06-D3(BJ) and RPBE (under 1%), and by 0.031 eV in rev-vdW-DF2 (3%). In the 38 quickest of 64 cases that were repeated whole, r²SCAN+rVV10's values differed by a median 0.013 eV (1%). But three of those searches ended with another path or site, and had values up to fourfold, or 1.5 eV, apart.", "In 97 random steps of this kind, searched with one potential, a second search with twice the tries found a path more than 0.1 eV lower, or one with no barrier, in 16, where barriers averaged 0.9 eV. Three slower ones hadn't ended, and neither search can find a mechanism that wasn't among its routes.", "In our DFT code, a finer k-mesh moved barriers and reaction energies by under 0.01 eV on average (under 1%), and by 0.17 eV at most.", "Energies are electronic ones, extrapolated to no smearing, with no zero-point, thermal or entropy terms and no spin–orbit coupling. They hold for this slab and coverage, and the slab's size wasn't varied for this case."], "reacting_bonds": {"site_and_mechanism": "with the molecule's Al brought to an O atom bonded to three Al, and its C to an Al atom bonded to three O, across the bond between those", "bonds_to_form": ["Al141–O125", "C150–Al138"], "bonds_to_break": ["Al141–C150"], "bonds_free_to_break_or_stay": ["O125–Al138"]}, "outcome": "No barrier was found along this path. DFT followed it downhill to the reacted state. It starts 0.36 eV below the reactants apart, with the gas's nearest atom 3.2 Å from one of the surface's. The gas can also stay whole, as the adsorbed complex, and the barrier from that is unknown.", "values": [{"quantity": "barrier from the path's start to its end", "definition": "No saddle was found, in r²SCAN+rVV10. The other methods didn't test that.", "eV": {"r²SCAN+rVV10": 0.0}}, {"quantity": "adsorption energy", "definition": "The energy of the adsorbed complex less that of the reactants apart. It's negative where the gas binds, before it reacts. Only places near the reacting sites were searched.", "eV": {"r²SCAN+rVV10": -3.02, "HSE06-D3(BJ)": -3.1, "rev-vdW-DF2": -2.64, "RPBE": -0.74}, "agreement": "The slab's 3 methods with dispersion agree on the sign, and span 0.46 eV, or 15% of r²SCAN+rVV10's value. RPBE, without dispersion, has the same sign as r²SCAN+rVV10."}, {"quantity": "reaction energy", "definition": "The energy of the path's end less that of the reactants apart. It's negative where the step releases energy. The product is the minimum in which this path ends, and may not be the lowest.", "eV": {"r²SCAN+rVV10": -3.59, "HSE06-D3(BJ)": -3.73, "rev-vdW-DF2": -3.25, "RPBE": -1.57}, "agreement": "The slab's 3 methods with dispersion agree on the sign, and span 0.48 eV, or 13% of r²SCAN+rVV10's value. RPBE, without dispersion, has the same sign as r²SCAN+rVV10."}, {"quantity": "reaction energy to the lowest product found", "definition": "The same equation's energy, to the lowest product of a separate search over sites and conformers, which a learned potential proposed and DFT relaxed. No path to that product was calculated. This case's series take this value. Its route or site, before it relaxed: with the molecule's Al brought to an O atom bonded to three Al, and its C to an Al atom bonded to three O, across the bond between those. In it O125 is bonded to Al138, Al111, Al141 and Al104; Al138 is bonded to O117, O129, O125 and C150; Al141 is bonded to O118, O125, C143 and C157; C150 is bonded to H155, H154, C149 and Al138. The surface has also rebuilt (O83–Al139, O90–Al139 and O98–Al139 formed), which the value includes.", "eV": {"r²SCAN+rVV10": -3.69, "HSE06-D3(BJ)": -3.85, "rev-vdW-DF2": -3.36, "RPBE": -1.66}, "agreement": "The slab's 3 methods with dispersion agree on the sign, and span 0.49 eV, or 13% of r²SCAN+rVV10's value. RPBE, without dispersion, has the same sign as r²SCAN+rVV10."}], "notes": ["HSE06-D3(BJ)'s exact exchange is on VASP's coarser grid (PRECFOCK = Fast). "], "states": {"about": "All of these are r²SCAN+rVV10's, unless a key names another method. An atom's number is its place in the cell, and a bonded neighbour is any atom within about 1.3 times the sum of the covalent radii, which at a saddle can be a mere contact. Energies count from the surface before the step, with any arriving gas far away. A slab's gap and edges are those of the whole thin slab at its k-points, surface states and underside included, so they aren't the material's own. Where a molecule has no bound empty level, its LUMO is a state of its box. The dipole is the whole cell's, and is positive where its positive end is on top. Bader's charges are from VASP's smooth valence density, in basins that critic2 found, and in tests lay up to 0.23 e from those of our DFT code (about 6% of Si's, and 10% of H's). ", "in_order": [{"state": "the surface before the step", "is": "a minimum", "lengths_Å": {"O125–Al138": 1.69}, "bonded_neighbours_Å": {"O125": "Al138 1.69, Al111 1.80, Al104 1.89", "Al138": "O117 1.69, O129 1.69, O125 1.69, Al75 3.17"}, "bader_charges_e": {"O125": -1.64, "Al138": 2.45}, "gap_eV": {"r²SCAN+rVV10": 5.36, "HSE06-D3(BJ)": 6.16}, "band_edges_from_the_vacuum_eV": {"r²SCAN+rVV10": {"highest_filled": -6.7, "lowest_empty": -1.34}, "HSE06-D3(BJ)": {"highest_filled": -7.44, "lowest_empty": -1.28}}, "dipole_e_Å": -0.02}, {"state": "the arriving gas", "is": "a molecule of AlC₆H₁₅", "lengths_Å": {"Al141–C150": 1.96}, "bonded_neighbours_Å": {"Al141": "C150 1.96, C157 1.96, C143 1.96", "C150": "H155 1.10, H154 1.10, C149 1.53, Al141 1.96"}, "bader_charges_e": {"Al141": 2.22, "C150": -0.68}, "homo_lumo_gap_eV": {"r²SCAN+rVV10": 5.05, "HSE06-D3(BJ)": 5.73}}, {"state": "the adsorbed complex", "is": "a minimum off the path, the lowest that was found with the gas whole, which may lie at another site", "energy_eV": -3.02, "lengths_Å": {"Al141–C150": 2.28, "Al141–O125": 1.87, "C150–Al139": 2.04}, "bonded_neighbours_Å": {"O125": "Al138 1.80, Al141 1.87, Al111 1.87, Al104 2.04", "Al139": "O126 1.72, O130 1.74, O118 1.74, C150 2.04", "Al141": "O125 1.87, C143 1.99, C157 2.00, C150 2.28", "C150": "H155 1.10, H154 1.11, C149 1.54, Al139 2.04, Al141 2.28"}, "bader_charges_e": {"O125": -1.69, "Al139": 2.45, "Al141": 2.33, "C150": -0.77, "sum over the atoms from the gas": 0.04}, "gap_eV": {"r²SCAN+rVV10": 4.66, "HSE06-D3(BJ)": 5.33}, "dipole_e_Å": 0.16, "other_bonds_since_the_reactants": "O82–Al138, O89–Al138, O97–Al138, Al134–C142, Al136–C156 and Al139–C150 formed"}, {"state": "the path's start", "is": "no minimum, but the point from which DFT's free relaxation began, as the potential's search placed it", "energy_eV": -0.36, "lengths_Å": {"Al141–O125": 4.04, "C150–Al138": 3.98, "Al141–C150": 1.97, "O125–Al138": 1.69}}, {"state": "the path's end", "is": "a minimum", "energy_eV": -3.59, "lengths_Å": {"Al141–O125": 1.89, "C150–Al138": 1.96, "Al141–C150": 3.48, "O125–Al138": 1.87}, "bonded_neighbours_Å": {"O125": "Al138 1.87, Al111 1.87, Al141 1.89, Al104 2.08", "Al138": "O117 1.75, O129 1.75, O125 1.87, C150 1.96", "Al141": "O118 1.87, O125 1.89, C143 1.99, C157 2.01", "C150": "H154 1.10, H155 1.11, C149 1.53, Al138 1.96"}, "bader_charges_e": {"O125": -1.7, "Al138": 2.42, "Al141": 2.36, "C150": -0.6, "sum over the atoms from the gas": 0.11}, "gap_eV": {"r²SCAN+rVV10": 3.84, "HSE06-D3(BJ)": 4.47}, "dipole_e_Å": -0.39, "other_bonds_since_the_reactants": "O83–Al139, O90–Al139, O98–Al139, O118–Al141, Al134–C156 and Al134–H160 formed"}]}, "structures": {"about": "Positions in Å of the reacting groups and the atoms that hold them, with the vacuum along +z. The slab is periodic in its plane, so two bonded atoms may be printed a cell apart. The minima and saddles are r²SCAN+rVV10's.", "the path's start": "Al75 9.88 -0.52 9.58; Al104 10.78 2.07 11.48; Al111 8.09 1.55 11.76; O117 11.47 -1.11 12.62; O118 10.56 3.55 12.62; O125 9.61 1.13 12.64; O129 8.58 -1.60 12.62; Al134 13.48 2.59 12.77; Al138 9.89 -0.53 12.74; Al141 9.66 0.64 16.65; C142 6.70 0.43 16.77; C143 7.86 1.43 16.62; H144 5.72 0.93 16.80; H145 6.69 -0.29 15.95; H146 6.78 -0.15 17.70; H147 7.81 2.20 17.41; H148 7.75 1.99 15.68; C149 9.81 -1.78 18.12; C150 9.86 -1.32 16.64; H151 8.86 -1.51 18.60; H152 9.92 -2.87 18.22; H153 10.61 -1.33 18.71; H154 10.80 -1.66 16.20; H155 9.06 -1.83 16.09; C156 12.52 1.00 17.37; C157 11.26 1.75 16.93; H158 12.36 0.44 18.30; H159 12.84 0.26 16.62; H160 13.37 1.67 17.55; H161 11.45 2.29 16.00; H162 11.01 2.54 17.66", "the path's end": "Al75 9.88 -0.53 9.61; Al104 10.83 2.04 11.34; Al111 8.10 1.53 11.80; O117 11.38 -1.06 12.54; O118 10.48 3.53 12.64; O125 9.65 1.16 12.79; O129 8.62 -1.54 12.58; Al134 13.47 2.57 13.03; Al138 9.90 -0.61 13.34; Al141 10.15 2.42 14.11; C142 7.27 2.50 15.40; C143 8.71 3.03 15.34; H144 6.68 2.93 14.59; H145 7.23 1.40 15.31; H146 6.78 2.76 16.35; H147 9.16 2.91 16.33; H148 8.66 4.12 15.20; C149 9.12 -0.51 16.34; C150 10.15 -0.85 15.27; H151 8.13 -0.90 16.08; H152 9.38 -0.93 17.33; H153 9.01 0.57 16.48; H154 11.14 -0.45 15.55; H155 10.32 -1.95 15.26; C156 13.19 2.28 15.24; C157 11.68 2.44 15.42; H158 13.75 2.17 16.17; H159 13.48 1.36 14.69; H160 13.67 3.21 14.85; H161 11.51 3.40 15.93; H162 11.35 1.69 16.15"}, "run_times": ["search for the step's paths with the learned potential PET-MAD and D3(BJ) (162 atoms): 5,766 s on 16 vCPUs (AMD EPYC).", "first guesses at the step's saddles with the learned potential PET-MAD and D3(BJ) (162 atoms): 808 s on 16 vCPUs (AMD EPYC).", "searches for saddles and their ends with a learned potential, and not DFT, 3 runs (162 atoms): 73 to 144 s each on one shared H100.", "turning groups about their bonds, with no energies: 3 s on 4 vCPUs (Intel Xeon).", "relaxations with a learned potential, and not DFT, 2 runs (162 atoms): 65 to 81 s each on one shared H100.", "checks of the proposed structures with the learned potential PET-MAD and D3(BJ), 2 runs (162 atoms): 21 to 711 s each on 8 vCPUs (AMD EPYC).", "r²SCAN+rVV10 relaxation in VASP, with the learned potential PET-MAD choosing the steps, 8 runs (140 to 162 atoms): 425 to 1,025 s each on 32 vCPUs (AMD EPYC, Intel Xeon).", "r²SCAN+rVV10 single point in VASP, after a rough start in RPBE, 10 runs (140 to 162 atoms): 270 to 504 s each on 32 vCPUs (AMD EPYC).", "r²SCAN+rVV10 relaxation of a molecule in VASP, with the learned potential PET-MAD choosing the steps, 2 runs (22 atoms): 1,696 to 2,821 s each on 8 vCPUs (AMD EPYC).", "r²SCAN+rVV10 single point of a molecule in VASP, after a rough start in RPBE (22 atoms): 206 s on 8 vCPUs (AMD EPYC).", "r²SCAN+rVV10 search for saddles and their ends in VASP, with the learned potential PET-MAD choosing the steps (162 atoms): 3,113 s on 32 vCPUs (AMD EPYC).", "search for the lowest product with the learned potential PET-MAD and D3(BJ) (162 atoms): 1,001 s on 16 vCPUs (AMD EPYC).", "rev-vdW-DF2 single point in VASP, after a rough start in RPBE, 4 runs (140 to 162 atoms): 219 to 326 s each on 16 vCPUs (AMD EPYC).", "RPBE single point in VASP, after a rough start in RPBE, 4 runs (140 to 162 atoms): 187 to 252 s each on 16 vCPUs (AMD EPYC, Intel Xeon).", "HSE06-D3(BJ) single point in VASP, after a rough start in RPBE, 4 runs (140 to 162 atoms): 648 to 944 s each on 32 vCPUs (AMD EPYC, Intel Xeon).", "rev-vdW-DF2 single point of a molecule in VASP, after a rough start in RPBE (22 atoms): 99 s on 8 vCPUs (AMD EPYC).", "RPBE single point of a molecule in VASP, after a rough start in RPBE (22 atoms): 57 s on 8 vCPUs (AMD EPYC).", "HSE06-D3(BJ) single point of a molecule in VASP, after a rough start in RPBE (22 atoms): 80 s on 8 vCPUs (AMD EPYC).", "r²SCAN+rVV10 force constants by finite differences in VASP, 3 runs (140 to 162 atoms): 3,448 to 11,092 s each on 32 vCPUs (Intel Xeon).", "r²SCAN+rVV10 force constants by finite differences in VASP (22 atoms): 5,196 s on 8 vCPUs (AMD EPYC)."]}